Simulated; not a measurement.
{"formula": "Rb2KAsBr6", "space_group": "Fm-3m", "property": "refractive index and optical absorption", "method": {"name": "r²SCAN+rVV10 by independent particles, moved to HSE06's gap, without excitons, local fields, phonons or spin–orbit coupling", "program": "dft", "known_error": "In our tests on 54 crystals with direct gaps over 1.2 eV, it missed the refractive index measured below the gap by 3% on average, while Abbe numbers were about a quarter too high, and absorption near the edge was often only half the measured."}, "notes": ["The onsets share the error of HSE06's gap. In our tests on 150 semiconductors to which it gave 1 to 4 eV, HSE06 missed the measured gap by 0.3 eV on average, and was up to about 1 eV too narrow in ionic ones.", "The remaining notes are on the crystal's structure and ground state.", "The gap of a halide in r²SCAN+rVV10 is typically 25 to 35% too narrow, by our tests."], "caution": "Some of these results are doubtful; see the notes after them.", "values": {"refractive_index_at_long_wavelengths": 1.92, "electronic_permittivity": 3.7, "refractive_index_at_589_nm": 2.01, "abbe_number": 13, "onset_of_direct_absorption_at_1_per_μm_eV": 3.69, "onset_above_band_gap_eV": 0.0, "onset_of_direct_absorption_at_10_per_μm_eV": 3.86, "direct_absorption_at_589_nm_per_μm": 0, "efficiency_of_an_ideal_solar_cell_0.5_μm_thick_by_direct_absorption_percent": 0.6}, "structure": {"cell": {"a": 11.305}, "sites": [["Rb", "8c", 0.25, 0.25, 0.25], ["K", "4a", 0, 0, 0], ["As", "4b", 0.5, 0.5, 0.5], ["Br", "24e", 0.2676, 0, 0]], "relaxed_in": "r²SCAN+rVV10", "starting_structure": "a calculated one from the Materials Project"}, "ground_state": {"method": "r²SCAN+rVV10", "program": "dft", "energy_above_hull_meV_per_atom": 76, "magnetic_order": "none"}, "notes_on_the_results": {"notes": ["Every transition is moved up by 0.52 eV, which makes the least direct gap 3.69 eV, as in HSE06. That is also its band gap.", "The transition across r²SCAN+rVV10's least direct gap, at L, is allowed: its Kane energy 2|p|²/m is 1.94 eV, as a mean over polarisations.", "Up to 11 eV, the mean ε₂, smoothed by 0.1 eV, has peaks of 7.9 at 4.5 eV, 8.4 at 5.8 eV and 5.7 at 8.3 eV.", "Spin–orbit coupling, which is left out, narrows the band gap by 0.07 eV, and may move the onsets by as much."]}, "run_times": {"this_property": ["HSE06 single point with band energies (10 atoms, 16 k-points, bands at 2 k-points): 10 s on 16 vCPUs (Intel Xeon).", "r²SCAN+rVV10 single point with independent-particle optics (10 atoms, 4×4×4 k-mesh, 104 bands, k·p interpolation between the k-points): 32 s on 4 vCPUs (Intel Xeon).", "r²SCAN+rVV10 single point with independent-particle optics (10 atoms, 4×4×4 k-mesh, 1 k-point for the optics, 25 empty bands): 31 s on 4 vCPUs (Intel Xeon).", "Together these used 6.9 vCPU-minutes."]}}